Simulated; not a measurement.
{"formula": "YFe3", "space_group": "R-3m", "property": "relaxed structure and ground state", "method": {"name": "PBE", "program": "dft", "in_general": "The crystal is relaxed with density functional theory in a plane-wave PAW code, using PBE, a GGA functional, with spin. DFT starts from a learned potential's guess (PET-MAD or PET-OMat) where that lies near the starting structure, and from the starting structure too where the guess goes far. A few collinear magnetic orders are tried wherever a moment survives, and the relaxation keeps the starting symmetry unless such an order lowers it. All this is at 0 K, for perfectly ordered crystals, without zero-point energy, spin–orbit coupling, a Hubbard U or long-range dispersion forces."}, "structure": {"cell": {"a": 5.088, "c": 24.265}, "sites": [["Y", "3a", 0, 0, 0], ["Y", "6c", 0, 0, 0.1419], ["Fe", "3b", 0, 0, 0.5], ["Fe", "6c", 0, 0, 0.3326], ["Fe", "18h", 0.1663, 0.8337, 0.4145]], "relaxed_in": "PBE", "starting_structure": "a calculated one from the Materials Project", "before_relaxation": {"space_group": "R-3m", "cell": {"a": 5.147, "c": 24.315}, "sites": [["Y", "3a", 0, 0, 0], ["Y", "6c", 0, 0, 0.142], ["Fe", "3b", 0, 0, 0.5], ["Fe", "6c", 0, 0, 0.3326], ["Fe", "18h", 0.166, 0.834, 0.4143]]}}, "values": {"volume_Å3_per_atom": 15.11, "density_g_per_cm3": 7.05, "formation_energy_eV_per_atom": -0.066, "band_gap_eV": 0.0, "magnetic_order": "ferromagnetic", "net_spin_moment_μB_per_formula_unit": 5.43, "largest_atomic_spin_moment_μB": 2.23}, "notes_on_the_results": {"notes": ["Relaxed YFe₃: space group R-3m, 12 atoms in the primitive cell, 15.11 Å³ per atom, 7.05 g/cm³", "Neighbours: Y1 has 18 Fe (6 at 2.94 and 12 at 3.22 Å) and 2 Y at 3.44 Å. Y2 has 12 Fe (6 at 2.94, 3 at 3.00 and 3 at 3.05 Å) and 4 Y (3 at 3.17 and 1 at 3.44 Å). Fe1 has 6 Fe at 2.54 Å and 6 Y at 3.00 Å [icosahedron]. Fe2 has 9 Fe (3 at 2.45, 3 at 2.47 and 3 at 2.94 Å) and 3 Y at 2.94 Å. Fe3 has 7 Fe at 2.45 to 2.55 Å and 5 Y (2 at 2.94, 1 at 3.05 and 2 at 3.22 Å) [icosahedron].", "Formation energy: −0.066 eV per atom, from hcp Y (space group P6_3/mmc) and ferromagnetic bcc Fe (space group Im-3m).", "Magnetism: ferromagnetic, with a net moment of 5.43 μB per formula unit (μ₀M = 1.047 T). The moments within atomic spheres, whose radii are about 0.4 of each atom's shortest bond and so grow with it, are Y1 −0.22, Y2 −0.29, Fe1 1.85, Fe2 2.23, Fe3 2.01 μB. The opposed moments on Y are too small to count in the order's name, and over 0.5 μB they would make it ferrimagnetic.", "This is the lowest state found from 19 collinear starts. On the structure relaxed from parallel spins, rougher runs with fewer k-points give the states these energies in meV per Fe, by the share of pairs that are opposed: parallel, 0; none of Fe2–Fe3 at 2.45 Å, all at 2.47 Å and none of Fe1–Fe3 at 2.54 Å, +50; all of Fe2–Fe3 at 2.45 Å, none at 2.47 Å and none of Fe1–Fe3 at 2.54 Å, +61. With each relaxed and with the full k-points, the best other state lies 45 meV per Fe higher. The list leaves out further states, from +78 up.", "Band gap (PBE): none, so it is a metal. The density of states at the Fermi level, averaged over about 0.1 eV, is 0.99 per eV per atom. Its spin polarisation is 14%, in favour of the majority spin."]}, "run_times": {"this_calculation": ["PBE single point, 16 runs: from 6 s (12 atoms, 196 k-points, light settings) to 37 s (12 atoms, 196 k-points, spin-polarised, light settings) on 4 vCPUs (AMD EPYC), summing to 4.0 min.", "PBE single point (24 atoms, 256 k-points, spin-polarised): 39 s on 16 vCPUs (Intel Xeon).", "PBE relaxation, 3 runs (spin-polarised, 6 steps): from 9 s (12 atoms, 256 k-points) to 21 s (24 atoms, 121 k-points) on 16 vCPUs (AMD EPYC), summing to 41 s.", "PBE single point, 5 runs (spin-polarised, light settings): from 17 s to 3.6 min (both of those: 12 atoms, 196 k-points) on 4 vCPUs (AMD EPYC), summing to 5.6 min.", "PBE single point with band energies (12 atoms, 500 k-points, bands at 150 k-points, spin-polarised): 17 s on 16 vCPUs (AMD EPYC).", "Together these used 64 vCPU-minutes."]}}